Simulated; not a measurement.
{"formula": "AgAl(SeO4)2", "space_group": "C2/m", "property": "lattice thermal conductivity", "of": {"temperature_K": 300}, "method": {"name": "harmonic phonons by finite displacements in r²SCAN", "program": "Our DFT code for the forces and phonopy 4.13 for the interpolation, with our own scripts for the force constants and sums", "known_error": "In our tests of r²SCAN, 11 of 136 crystals with a measured structure had an imaginary mode, and in 7 crystals whose lowest mode was at 20i to 73i cm⁻¹, VASP's lay within 9 cm⁻¹ of it."}, "notes": ["Wavevectors q are in the reciprocal axes of the conventional cell.", "The remaining notes are on the crystal's structure and ground state.", "r²SCAN puts Cu's and Ag's filled d levels too high, so such a compound's gap is typically 0.8 to 1.5 eV too narrow, and can close."], "caution": "Some of these results are doubtful; see the notes after them.", "structure": {"cell": {"a": 8.101, "b": 5.314, "c": 7.237, "beta": 87.74}, "sites": [["Ag", "2a", 0, 0, 0], ["Al", "2c", 0, 0, 0.5], ["Se", "4i", 0.3627, 0, 0.2863], ["O", "4i", 0.2276, 0, 0.4617], ["O", "4i", 0.2903, 0, 0.0822], ["O", "8j", 0.0172, 0.2488, 0.6905]], "relaxed_in": "r²SCAN", "starting_structure": "a calculated one, made by putting other elements into a structure from the Materials Project or the Crystallography Open Database and relaxing it with the learned potential PET-OMat"}, "values": {"conductivity_W_per_m_K": null}, "ground_state": {"method": "r²SCAN", "program": "our DFT code", "energy_above_hull_meV_per_atom": 0, "magnetic_order": "none"}, "notes_on_the_results": {"notes": ["No conductivity was calculated, since the Boltzmann equation needs every phonon to be real.", "There are imaginary modes at 2 of the 7 wavevectors that were calculated. The lowest calculated mode is 25i cm⁻¹ at q = (2/3, 0, 1/3). It has 55% of its kinetic energy on O and 38% on Ag. O moves furthest. So the crystal would distort at 0 K, unless zero-point motion prevents it. Heat can make such a structure stable, which harmonic phonons can't show."]}, "run_times": {"this_property": ["Our DFT code, r²SCAN single point, 2 runs (12 atoms): 18 s (192 k-points) and 18 s (180 k-points) on 4 vCPUs (AMD EPYC).", "Our DFT code, r²SCAN single point, 122 runs: from 10 s (12 atoms, 192 k-points) to 38 s (36 atoms, 60 k-points) on 16 vCPUs (AMD EPYC), summing to 45 min.", "Our DFT code, r²SCAN DFPT permittivity and Born charges with their ground state (12 atoms, 96 k-points, further k-points of its own for the field's response): 25 s on 16 vCPUs (AMD EPYC).", "phonopy, phonon spectrum and thermal properties from given force constants (12 atoms): 4 s on 4 vCPUs (AMD EPYC).", "phonopy, phonon density of states from given force constants (12 atoms): 2 s on 4 vCPUs (AMD EPYC).", "Together these used 12 vCPU-hours."]}}